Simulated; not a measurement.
{"formula": "Ti2Co3Ni3", "space_group": "Pmmm", "property": "magnetic moments under pressure", "method": {"name": "r²SCAN, from cells of slightly less and more volume with the shape and atoms relaxed, at 0 K", "program": "dft", "known_error": "In our tests of r²SCAN on three strongly magnetic metals, the net moment's fall with pressure was within 12% of the measured one in two of them, but three times too small in YFe₂, and in 29 crystals whose d ln m/d ln V was 1 or more, another meta-GGA found no magnetic order in half, and typically differed by a factor of two in the rest."}, "notes": ["The remaining notes are on the crystal's structure and ground state.", "r²SCAN puts the magnetic metals Cr, Fe and Co too low in energy beside many of their compounds, so one that has been made can seem unstable, most of all where that element is among its competing phases.", "r²SCAN can give a metal moments that are too large, or that the real one lacks, and can choose the wrong order."], "structure": {"cell": {"a": 3.59, "b": 3.535, "c": 7.217}, "sites": [["Ti", "2q", 0, 0, 0.2467], ["Co", "1b", 0.5, 0, 0], ["Co", "2t", 0.5, 0.5, 0.2478], ["Ni", "1d", 0.5, 0, 0.5], ["Ni", "1e", 0, 0.5, 0], ["Ni", "1g", 0, 0.5, 0.5]], "relaxed_in": "r²SCAN", "starting_structure": "a calculated one from the Alexandria database"}, "values": {"log_moment_slope_with_log_volume": 1.62, "hydrostatic_bulk_modulus_GPa": 198}, "ground_state": {"method": "r²SCAN", "program": "dft", "energy_above_hull_meV_per_atom": 22, "magnetic_order": "ferromagnetic"}, "notes_on_the_results": {"notes": ["With 2% less and more volume (steps of 0.02 in ln V), and the shape and atoms relaxed, in the same magnetic order, the pressure changes by +4.16 and −3.76 GPa, which is a bulk modulus of 198 GPa. Each 1% of volume changes a by 0.45%, b by 0.27% and c by 0.28%.", "The integral of the spin density's size, which is 0.77 μB per atom, changes by −3.19% when squeezed and by +3.29% when stretched, so d ln m/d ln V is 1.62. The net moment changes by −0.015 and +0.016 μB per formula unit."]}, "run_times": {"this_property": ["r²SCAN relaxation in a fixed cell, 6 runs (8 atoms, 968 k-points, spin-polarised): from 10 s (1 step) to 67 s (4 steps) on 16 vCPUs, summing to 2.5 min."]}}